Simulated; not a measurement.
{"material": "amorphous SiO₂/largely crystalline HfO₂ with an oxide layer of 50% B and 50% La", "family": "dipole layers between amorphous silica and largely crystalline hafnia", "design": {"dopant": "B", "codopant": "La", "share": 50}, "added_cations_1e14_per_cm2": {"B": 3.63, "La": 3.63}, "method": "Learned potentials made this structure. NEP89 quenched the two films, and PET-MAD relaxed them, and then, with every mass set to 25 u, melted the middle of the stack at 5000 K, held it at 3200 K for 4.5 ps, cooled it to 1400 K in 9 ps and then to 100 K, and relaxed it. r²SCAN at 500 eV (PAW, Γ point, dipole correction) then relaxed it for up to 12 steps, towards 0.12 eV/Å. Atoms tagged 0 stayed where the potentials put them, and those tagged 2 moved as one body. The undoped stacks' and crystalline oxides' values were calculated beforehand in the DFT code, with the same PAW files. A threshold shift is the vacuum step of a blank, which is the same stack with a layer of HfO₂, less this stack's.", "check_against_measurements": "This method missed its check: for six elements, differences between mean shifts were 0.32 V off, where 0.25 was allowed and predicting no change gives 0.44. That supports a large change's direction, and not its size. The other quantities are unchecked.", "limits": "There is no silicon channel, gate metal or fixed charge, and the layer was put at the interface by hand. The potentials have no explicit long-range electrostatics. PET-MAD's energies favour large dipoles more than r²SCAN's do, so it probably exaggerates differences between layers. The slab's free faces can set its gap. The melt's height is fixed by an assumed volume for each oxide, which the added thickness mostly repeats.", "note": "This is one small glass. Its step scatters from glass to glass by 0.6 to 1.2 V, depending on the layer, so only the mean of many is a prediction. A state's shares are as the DFT code divides it among the atoms, and another division would give other shares.", "zero_of_the_shifts": "The blank only adds HfO₂ to HfO₂, which should shift nothing, yet its vacuum step lies 0.26 ± 0.05 V from that of the stack with no layer, for an unknown cause. So the zero of these shifts is unsure by about that much, and those from the blank were mostly more negative than the measured ones.", "threshold_shift_of_all_cells_V": {"mean": -0.439, "standard_error": 0.071, "cells": 127, "mean_from_the_stack_with_no_layer": -0.179}, "r2SCAN": {"vacuum_step_hafnia_less_silica_eV": -0.198, "slab_gap_eV": 4.424, "highest_filled_state_shares": {"Si": 0.0, "O": 0.95, "Hf": 0.05, "La": 0.0, "B": 0.0}, "lowest_empty_state_shares": {"Si": 0.22, "O": 0.61, "Hf": 0.02, "La": 0.14, "B": 0.01}, "threshold_shift_V": -1.33, "largest_force_left_eV_per_angstrom": 0.489, "dopants": {"B": {"effective_coordination_number": 2.49, "oxygen_bond_angstrom": 1.314, "share_of_its_oxygens_on_Si": 0.3, "share_of_its_oxygens_on_Hf": 0.4}, "La": {"effective_coordination_number": 5.36, "oxygen_bond_angstrom": 2.44, "share_of_its_oxygens_on_Si": 0.22, "share_of_its_oxygens_on_Hf": 0.72}}, "Si_O_Si_bridges": 44, "oxygens_on_one_Si": 8, "O_O_bonds": 0}, "structure_from_the_learned_potentials": {"cell_angstrom": [10.5, 10.5, 29.0], "elements": "Si O O O O O O O O O Si O Si O O Si Si Si O O O O Si O O O O O Si O O Si O O O Si Si O O O O O O O O Si O Si O O Si Si Si O Si Si Si Si O O Si O O Si O O O Si O O Si O O O Hf Hf Hf O O Hf Hf O O O O Hf O O O Hf O O Hf O O O Hf O O Hf Hf Hf O Hf O O O O Hf O Hf O O O Hf Hf O O O O Hf O Hf O Hf O O O O Hf O O O O O O O Hf O O O O Hf Hf O O O La La O O O B B O O O O B O La La O B", "tags": "10111111100010110000100100100100111111000100100010111111100011001100011121121111111122221112121212122121122122222111212221212212122211211121122211111111111111111111", "positions_angstrom": [[6.932, 4.31, 11.613], [1.604, 3.578, 8.714], [9.054, 1.678, 9.6], [2.476, 3.048, 11.0], [7.836, 5.578, 12.035], [8.127, 9.85, 10.092], [6.836, 0.119, 12.511], [6.057, 4.59, 10.254], [5.631, 9.329, 10.612], [5.848, 6.997, 9.077], [1.526, 3.075, 7.181], [8.261, 9.441, 5.45], [9.295, 2.348, 11.036], [1.726, 1.472, 7.115], [10.074, 6.843, 11.907], [1.041, 6.799, 11.203], [8.939, 3.014, 6.096], [4.393, 4.19, 7.123], [9.164, 0.213, 7.573], [5.529, 4.785, 6.064], [4.108, 0.995, 10.571], [5.599, 0.946, 6.278], [9.341, 0.075, 5.955], [0.564, 9.706, 13.334], [7.541, 5.536, 7.634], [2.897, 3.779, 6.517], [5.921, 4.182, 12.885], [0.413, 10.182, 5.693], [8.28, 0.438, 8.893], [2.182, 7.066, 12.332], [4.138, 5.215, 8.356], [7.196, 8.347, 6.082], [10.338, 3.549, 10.779], [7.72, 8.18, 11.967], [0.793, 10.293, 10.524], [0.699, 0.226, 12.129], [1.548, 9.212, 9.565], [6.298, 8.758, 14.804], [1.435, 9.415, 7.933], [3.192, 10.084, 6.045], [8.231, 4.339, 5.392], [9.967, 1.327, 12.102], [5.116, 2.912, 7.818], [6.744, 0.899, 8.608], [8.433, 6.796, 9.795], [7.1, 5.345, 6.074], [7.702, 2.66, 7.119], [7.386, 6.855, 8.578], [3.076, 9.13, 10.102], [7.171, 6.848, 5.394], [1.322, 3.866, 10.253], [5.004, 5.739, 9.679], [3.256, 1.827, 11.673], [7.887, 3.007, 11.547], [4.387, 10.04, 9.884], [8.537, 6.891, 11.41], [7.076, 9.552, 11.325], [1.708, 10.411, 6.677], [7.702, 8.119, 7.611], [9.097, 1.572, 5.304], [5.095, 7.665, 15.144], [4.411, 7.29, 13.67], [4.488, 10.1, 8.274], [6.295, 1.896, 7.416], [0.928, 7.778, 9.925], [2.183, 0.917, 12.453], [5.653, 8.899, 6.1], [4.717, 10.113, 6.665], [10.487, 3.394, 6.607], [1.5, 5.414, 10.548], [3.652, 6.401, 12.536], [4.277, 6.307, 11.014], [4.661, 5.895, 23.696], [3.808, 4.703, 18.201], [5.356, 5.934, 17.907], [6.1, 9.398, 22.169], [10.303, 2.523, 18.281], [4.162, 8.434, 16.236], [1.343, 5.88, 19.999], [7.39, 0.593, 19.517], [2.386, 7.767, 19.651], [9.088, 1.956, 16.62], [6.404, 2.419, 20.05], [6.469, 7.838, 17.904], [2.219, 5.897, 23.645], [0.849, 2.397, 22.164], [9.912, 9.397, 23.696], [4.985, 0.648, 21.878], [6.328, 5.861, 19.852], [4.825, 9.253, 18.182], [8.8, 2.252, 19.51], [10.234, 7.647, 21.881], [6.226, 0.406, 14.415], [4.986, 7.646, 21.882], [3.576, 9.496, 19.8], [10.235, 4.148, 21.88], [10.266, 9.342, 18.359], [2.219, 2.398, 23.637], [6.432, 2.246, 15.334], [8.765, 4.146, 23.273], [6.102, 2.397, 22.174], [7.613, 4.08, 19.488], [9.912, 5.897, 23.696], [7.69, 7.691, 19.571], [1.069, 9.4, 20.03], [4.985, 4.146, 21.882], [2.261, 0.645, 21.682], [10.123, 3.457, 14.596], [0.85, 5.898, 22.17], [2.219, 9.401, 23.642], [3.513, 4.145, 23.27], [7.47, 2.4, 23.652], [7.513, 4.143, 21.689], [3.272, 0.122, 17.592], [2.487, 3.999, 19.517], [10.332, 5.907, 18.407], [7.513, 0.652, 21.689], [8.914, 5.868, 19.835], [7.512, 7.647, 21.688], [4.66, 9.396, 23.693], [3.513, 0.645, 23.267], [9.075, 4.269, 17.879], [6.099, 5.896, 22.172], [4.387, 0.495, 15.031], [3.514, 7.645, 23.271], [7.47, 9.4, 23.642], [6.266, 9.345, 20.018], [2.263, 4.149, 21.683], [0.71, 0.696, 18.18], [8.764, 7.646, 23.272], [9.913, 2.396, 23.693], [10.234, 0.646, 21.878], [8.81, 9.411, 19.841], [1.07, 2.435, 20.028], [4.66, 2.394, 23.696], [3.498, 2.273, 19.217], [1.404, 1.863, 15.42], [2.371, 0.631, 19.446], [7.47, 5.898, 23.644], [10.234, 6.176, 16.119], [9.052, 7.59, 17.995], [2.262, 7.647, 21.687], [0.85, 9.397, 22.168], [8.765, 0.646, 23.272], [8.498, 10.474, 17.704], [4.047, 7.296, 18.72], [1.065, 4.147, 18.078], [8.466, 8.314, 15.786], [7.933, 3.855, 15.706], [4.281, 2.524, 12.735], [5.941, 0.494, 18.019], [1.068, 7.644, 18.163], [0.78, 6.761, 15.642], [4.581, 3.852, 12.893], [6.511, 4.211, 17.728], [10.426, 9.286, 16.297], [1.758, 7.324, 15.134], [8.058, 0.137, 15.398], [0.511, 2.638, 14.974], [5.69, 6.287, 15.846], [2.071, 9.843, 15.234], [4.569, 2.076, 17.0], [3.63, 4.825, 13.034], [8.555, 0.708, 16.534]]}, "structure_after_r2SCAN": {"cell_angstrom": [10.5, 10.5, 29.0], "elements": "Si O O O O O O O O O Si O Si O O Si Si Si O O O O Si O O O O O Si O O Si O O O Si Si O O O O O O O O Si O Si O O Si Si Si O Si Si Si Si O O Si O O Si O O O Si O O Si O O O Hf Hf Hf O O Hf Hf O O O O Hf O O O Hf O O Hf O O O Hf O O Hf Hf Hf O Hf O O O O Hf O Hf O O O Hf Hf O O O O Hf O Hf O Hf O O O O Hf O O O O O O O Hf O O O O Hf Hf O O O La La O O O B B O O O O B O La La O B", "tags": "10111111100010110000100100100100111111000100100010111111100011001100011121121111111122221112121212122121122122222111212221212212122211211121122211111111111111111111", "positions_angstrom": [[6.838, 4.285, 11.587], [1.604, 3.578, 8.714], [8.99, 1.678, 9.621], [2.169, 2.843, 11.046], [7.734, 5.561, 12.059], [8.145, 9.731, 9.958], [6.952, 0.16, 12.26], [6.059, 4.583, 10.189], [5.607, 9.27, 10.559], [5.848, 6.997, 9.077], [1.526, 3.075, 7.181], [8.261, 9.441, 5.45], [9.227, 2.39, 11.032], [1.726, 1.472, 7.115], [10.026, 6.734, 11.923], [0.994, 6.768, 11.178], [8.939, 3.014, 6.096], [4.393, 4.19, 7.123], [9.164, 0.213, 7.573], [5.529, 4.785, 6.064], [4.012, 0.929, 10.604], [5.599, 0.946, 6.278], [9.341, 0.075, 5.955], [0.205, 9.45, 12.949], [7.541, 5.536, 7.634], [2.897, 3.779, 6.517], [5.776, 4.15, 12.793], [0.413, 10.182, 5.693], [8.28, 0.438, 8.893], [2.151, 7.093, 12.247], [4.138, 5.215, 8.356], [7.196, 8.347, 6.082], [10.168, 3.645, 10.666], [7.761, 8.149, 11.879], [0.752, 10.363, 10.365], [0.564, 0.156, 11.982], [1.509, 9.19, 9.54], [6.594, 8.621, 14.431], [1.435, 9.415, 7.933], [3.192, 10.084, 6.045], [8.231, 4.339, 5.392], [9.964, 1.372, 12.045], [5.116, 2.912, 7.818], [6.744, 0.899, 8.608], [8.454, 6.699, 9.763], [7.1, 5.345, 6.074], [7.702, 2.66, 7.119], [7.386, 6.855, 8.578], [3.034, 9.071, 10.072], [7.171, 6.848, 5.394], [1.207, 3.838, 10.239], [5.0, 5.731, 9.642], [3.094, 1.711, 11.703], [7.82, 3.003, 11.591], [4.341, 9.998, 9.881], [8.505, 6.801, 11.363], [7.087, 9.495, 11.183], [1.708, 10.411, 6.677], [7.702, 8.119, 7.611], [9.097, 1.572, 5.304], [5.354, 7.602, 14.776], [4.556, 7.343, 13.336], [4.488, 10.1, 8.274], [6.295, 1.896, 7.416], [0.831, 7.791, 9.944], [2.088, 0.681, 12.474], [5.653, 8.899, 6.1], [4.717, 10.113, 6.665], [10.487, 3.394, 6.607], [1.466, 5.382, 10.532], [3.622, 6.419, 12.429], [4.184, 6.255, 10.904], [4.658, 5.751, 23.101], [3.865, 4.447, 17.629], [5.367, 5.785, 17.417], [6.096, 9.254, 21.574], [10.368, 2.404, 17.668], [4.401, 8.438, 15.79], [1.336, 5.748, 19.406], [7.486, 0.471, 18.923], [2.377, 7.631, 19.074], [9.242, 1.932, 15.965], [6.414, 2.273, 19.412], [6.415, 7.632, 17.481], [2.216, 5.753, 23.05], [0.846, 2.253, 21.569], [9.908, 9.253, 23.1], [4.982, 0.504, 21.283], [6.33, 5.668, 19.307], [4.922, 9.118, 17.734], [8.841, 2.172, 18.907], [10.23, 7.503, 21.286], [6.348, 0.266, 14.167], [4.983, 7.502, 21.287], [3.574, 9.333, 19.26], [10.232, 4.004, 21.285], [10.267, 9.208, 17.76], [2.216, 2.253, 23.042], [6.559, 2.118, 14.963], [8.762, 4.002, 22.678], [6.099, 2.253, 21.579], [7.654, 3.945, 18.916], [9.908, 5.752, 23.1], [7.752, 7.544, 18.969], [1.054, 9.269, 19.438], [4.982, 4.002, 21.286], [2.257, 0.501, 21.087], [10.219, 3.558, 14.056], [0.847, 5.754, 21.574], [2.216, 9.257, 23.047], [3.51, 4.0, 22.675], [7.467, 2.256, 23.056], [7.51, 3.998, 21.094], [3.372, 0.058, 17.096], [2.47, 3.874, 18.955], [10.335, 5.82, 17.792], [7.509, 0.508, 21.094], [8.933, 5.759, 19.239], [7.509, 7.503, 21.093], [4.657, 9.252, 23.098], [3.51, 0.501, 22.672], [9.097, 4.193, 17.266], [6.096, 5.752, 21.576], [4.463, 0.41, 14.515], [3.511, 7.501, 22.676], [7.466, 9.256, 23.047], [6.292, 9.247, 19.454], [2.26, 4.004, 21.088], [0.789, 0.583, 17.597], [8.761, 7.502, 22.677], [9.91, 2.251, 23.098], [10.23, 0.502, 21.282], [8.821, 9.277, 19.248], [1.073, 2.323, 19.443], [4.657, 2.25, 23.101], [3.513, 2.146, 18.793], [1.506, 2.046, 15.004], [2.382, 0.496, 18.899], [7.467, 5.754, 23.049], [10.5, 6.095, 15.521], [9.08, 7.487, 17.336], [2.259, 7.502, 21.092], [0.847, 9.253, 21.573], [8.762, 0.502, 22.677], [8.667, 10.526, 17.165], [3.988, 7.091, 18.136], [1.091, 4.032, 17.487], [9.169, 8.386, 14.491], [7.97, 3.825, 15.174], [4.076, 2.545, 12.686], [6.078, 0.303, 17.406], [1.097, 7.528, 17.566], [1.137, 6.652, 15.279], [4.422, 3.854, 12.817], [6.528, 4.04, 17.174], [10.665, 9.264, 15.746], [2.132, 7.265, 14.87], [8.344, 0.056, 14.814], [0.606, 2.783, 14.516], [5.755, 6.134, 15.38], [2.387, 9.881, 14.949], [4.778, 2.124, 16.75], [3.521, 4.865, 12.968], [8.754, 0.666, 15.951]]}, "run_times": ["melt and quench of 2 cells with the learned potential PET-MAD, 64 runs (164 atoms): 2,577 to 6,967 s each on 4 vCPUs (AMD EPYC, Intel Xeon).", "r²SCAN relaxation, 128 runs (164 atoms): 108 to 1,309 s each on 16 vCPUs (AMD EPYC, Intel Xeon).", "HSE06 single point, 4 runs (164 atoms): 462 to 639 s each on 16 vCPUs (AMD EPYC)."]}